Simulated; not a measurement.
{"material": "amorphous SiO₂/largely crystalline HfO₂ with an oxide layer of Th", "family": "dipole layers between amorphous silica and largely crystalline hafnia", "design": {"dopant": "Th", "codopant": null, "share": 50}, "added_cations_1e14_per_cm2": {"Th": 7.26}, "method": "Learned potentials made this structure. NEP89 quenched the two films, and PET-MAD relaxed them, and then, with every mass set to 25 u, melted the middle of the stack at 5000 K, held it at 3200 K for 4.5 ps, cooled it to 1400 K in 9 ps and then to 100 K, and relaxed it. r²SCAN at 500 eV (PAW, Γ point, dipole correction) then relaxed it for up to 12 steps, towards 0.12 eV/Å. Atoms tagged 0 stayed where the potentials put them, and those tagged 2 moved as one body. The undoped stacks' and crystalline oxides' values were calculated beforehand in the DFT code, with the same PAW files. A threshold shift is the vacuum step of a blank, which is the same stack with a layer of HfO₂, less this stack's.", "check_against_measurements": "This method missed its check: for six elements, differences between mean shifts were 0.32 V off, where 0.25 was allowed and predicting no change gives 0.44. That supports a large change's direction, and not its size. The other quantities are unchecked. No measured shift was compared for Th.", "limits": "There is no silicon channel, gate metal or fixed charge, and the layer was put at the interface by hand. The potentials have no explicit long-range electrostatics. PET-MAD's energies favour large dipoles more than r²SCAN's do, so it probably exaggerates differences between layers. The slab's free faces can set its gap. The melt's height is fixed by an assumed volume for each oxide, which the added thickness mostly repeats.", "note": "This is one small glass. Its step scatters from glass to glass by 0.6 to 1.2 V, depending on the layer, so only the mean of many is a prediction. A state's shares are as the DFT code divides it among the atoms, and another division would give other shares.", "zero_of_the_shifts": "The blank only adds HfO₂ to HfO₂, which should shift nothing, yet its vacuum step lies 0.26 ± 0.05 V from that of the stack with no layer, for an unknown cause. So the zero of these shifts is unsure by about that much, and those from the blank were mostly more negative than the measured ones.", "threshold_shift_of_all_cells_V": {"mean": -0.469, "standard_error": 0.066, "cells": 127, "mean_from_the_stack_with_no_layer": -0.197}, "r2SCAN": {"vacuum_step_hafnia_less_silica_eV": -0.965, "slab_gap_eV": 4.448, "highest_filled_state_shares": {"Si": 0.0, "O": 0.96, "Hf": 0.04, "Th": 0.0}, "lowest_empty_state_shares": {"Si": 0.0, "O": 0.39, "Hf": 0.61, "Th": 0.0}, "threshold_shift_V": -0.636, "largest_force_left_eV_per_angstrom": 0.074, "dopants": {"Th": {"effective_coordination_number": 6.1, "oxygen_bond_angstrom": 2.368, "share_of_its_oxygens_on_Si": 0.5, "share_of_its_oxygens_on_Hf": 0.47}}, "Si_O_Si_bridges": 40, "oxygens_on_one_Si": 16, "O_O_bonds": 0}, "structure_from_the_learned_potentials": {"cell_angstrom": [10.5, 10.5, 29.0], "elements": "Si Si Si Si O Si O O O O O O O O Si O Si O O O O Si Si O Si O Si Si O Si O Si O O Si O O Si Si O Si O O O Si O Si O O O O O O O O Si O O O Si O O O O O O Si O O O Si O O O O Hf Hf Hf O O Hf O Hf O Hf O O Hf O O Hf Hf O O Hf Hf O O Hf Hf O O O O Hf O O Hf O Hf O O Hf O O O O O O O Hf O O O O Hf Hf O O O O O Hf Hf O O O O O O O O Hf Hf O Th O O Th Th O O O Th O O Th O O O Th O O Th O O O Th", "tags": "101101010100101010011001100100000010100100011100110111110010110101011110122222222111122111122121111111221112212121212212111211212211122212122222111111111111111111111111", "positions_angstrom": [[7.445, 8.086, 12.619], [0.029, 0.477, 6.052], [1.555, 3.717, 10.543], [1.497, 0.929, 9.729], [0.359, 4.674, 5.413], [7.148, 3.004, 10.817], [9.82, 3.483, 7.435], [1.233, 8.856, 12.28], [0.684, 6.24, 7.623], [7.262, 1.396, 11.186], [0.181, 1.954, 5.401], [3.672, 9.9, 7.704], [0.533, 4.796, 9.912], [10.15, 7.222, 5.424], [4.565, 3.882, 9.35], [7.643, 7.976, 5.502], [10.367, 6.082, 9.013], [6.54, 6.491, 7.3], [8.519, 3.264, 5.132], [8.56, 8.371, 13.793], [3.605, 7.542, 14.274], [5.299, 6.483, 8.312], [2.772, 0.63, 7.103], [3.84, 9.079, 12.152], [2.425, 9.211, 11.301], [7.267, 3.893, 7.354], [9.726, 9.904, 8.573], [5.571, 6.654, 16.656], [4.418, 3.445, 7.804], [9.18, 8.419, 5.929], [9.658, 9.838, 5.253], [4.358, 3.107, 6.233], [4.987, 6.878, 5.221], [2.139, 1.494, 8.331], [2.366, 3.019, 13.304], [1.559, 10.446, 6.261], [8.616, 5.352, 14.017], [0.732, 6.16, 5.993], [6.57, 6.749, 5.712], [4.907, 10.388, 10.006], [3.713, 6.039, 5.884], [9.44, 8.628, 7.548], [3.912, 6.239, 7.488], [3.076, 3.858, 10.005], [4.208, 9.238, 9.117], [2.515, 4.144, 17.704], [8.556, 4.02, 8.309], [9.779, 0.637, 7.497], [2.872, 8.585, 9.868], [2.684, 3.926, 14.626], [2.232, 6.563, 5.491], [0.852, 2.279, 10.31], [5.311, 5.327, 9.441], [8.056, 6.994, 11.644], [5.575, 2.944, 10.253], [8.231, 0.051, 11.135], [7.074, 5.351, 5.061], [8.817, 5.601, 8.632], [8.263, 3.235, 9.676], [9.993, 3.36, 5.824], [5.962, 7.575, 13.08], [2.426, 0.366, 10.964], [3.708, 4.437, 5.536], [0.586, 10.119, 9.423], [3.584, 1.677, 6.144], [5.186, 9.853, 13.954], [7.146, 3.866, 5.73], [6.694, 6.191, 15.592], [5.218, 7.983, 8.917], [8.501, 10.092, 9.608], [4.62, 8.414, 13.449], [5.812, 2.971, 5.5], [0.228, 8.49, 15.653], [0.718, 6.637, 23.886], [7.722, 6.636, 23.879], [4.221, 0.018, 22.408], [5.971, 2.682, 23.509], [7.721, 0.02, 22.41], [5.971, 4.153, 22.116], [9.473, 6.681, 21.923], [9.47, 2.682, 23.515], [9.902, 8.323, 18.552], [4.052, 9.334, 17.914], [1.018, 2.71, 19.565], [0.783, 9.338, 17.416], [5.972, 6.68, 21.923], [9.472, 4.153, 22.125], [4.45, 4.292, 18.318], [8.312, 3.491, 16.054], [4.212, 0.28, 20.32], [8.05, 9.639, 18.46], [7.722, 5.267, 22.406], [7.717, 3.83, 23.936], [7.937, 8.93, 16.626], [0.721, 5.269, 22.411], [7.514, 4.103, 17.887], [6.151, 5.953, 18.082], [7.545, 8.096, 19.663], [9.404, 1.728, 16.534], [2.472, 1.315, 19.85], [2.321, 0.129, 18.201], [0.506, 2.964, 16.663], [2.468, 1.433, 21.926], [2.47, 9.406, 22.125], [9.768, 1.592, 19.872], [3.979, 2.322, 18.822], [3.706, 2.512, 12.546], [0.719, 0.02, 22.412], [5.973, 1.43, 21.926], [5.856, 6.863, 19.916], [2.467, 6.684, 21.928], [4.475, 5.285, 20.095], [4.221, 5.268, 22.407], [0.494, 6.444, 13.94], [4.223, 6.634, 23.881], [9.795, 0.391, 18.189], [9.47, 9.404, 22.12], [4.222, 3.827, 23.934], [5.958, 10.234, 18.373], [5.972, 9.402, 22.119], [5.864, 1.331, 19.683], [7.583, 1.235, 17.325], [9.203, 3.106, 18.598], [0.72, 1.387, 23.886], [0.342, 5.479, 19.948], [9.227, 6.694, 19.723], [2.471, 2.682, 23.512], [0.726, 0.256, 20.353], [7.719, 9.078, 23.936], [0.718, 9.08, 23.937], [8.848, 5.69, 17.938], [6.324, 3.225, 19.255], [0.517, 4.376, 18.232], [2.47, 7.932, 23.513], [4.222, 9.077, 23.935], [0.721, 3.83, 23.939], [1.499, 3.94, 12.179], [7.721, 1.387, 23.885], [0.523, 5.85, 16.781], [4.22, 1.385, 23.88], [2.471, 4.154, 22.122], [9.47, 1.433, 21.929], [5.971, 7.93, 23.509], [9.47, 7.931, 23.509], [10.376, 7.156, 10.171], [9.867, 5.945, 12.174], [2.448, 8.238, 17.19], [9.535, 0.274, 11.996], [5.005, 0.82, 12.057], [2.504, 2.006, 16.264], [5.771, 3.724, 16.741], [4.172, 5.836, 16.672], [4.471, 8.102, 19.374], [6.428, 0.166, 15.719], [0.746, 0.454, 16.069], [4.214, 0.475, 16.381], [9.076, 6.878, 15.708], [7.825, 0.577, 20.144], [1.629, 1.691, 13.926], [5.283, 8.246, 16.624], [6.797, 4.019, 14.448], [7.342, 3.893, 12.108], [7.663, 5.531, 20.304], [2.226, 6.297, 15.492], [6.142, 1.885, 14.079], [8.818, 0.765, 14.894], [7.162, 9.537, 11.858], [0.031, 10.123, 13.879]]}, "structure_after_r2SCAN": {"cell_angstrom": [10.5, 10.5, 29.0], "elements": "Si Si Si Si O Si O O O O O O O O Si O Si O O O O Si Si O Si O Si Si O Si O Si O O Si O O Si Si O Si O O O Si O Si O O O O O O O O Si O O O Si O O O O O O Si O O O Si O O O O Hf Hf Hf O O Hf O Hf O Hf O O Hf O O Hf Hf O O Hf Hf O O Hf Hf O O O O Hf O O Hf O Hf O O Hf O O O O O O O Hf O O O O Hf Hf O O O O O Hf Hf O O O O O O O O Hf Hf O Th O O Th Th O O O Th O O Th O O O Th O O Th O O O Th", "tags": "101101010100101010011001100100000010100100011100110111110010110101011110122222222111122111122121111111221112212121212212111211212211122212122222111111111111111111111111", "positions_angstrom": [[7.418, 8.043, 12.408], [0.029, 0.477, 6.052], [1.518, 3.807, 10.546], [1.471, 0.972, 9.736], [0.359, 4.674, 5.413], [7.054, 2.993, 10.741], [9.82, 3.483, 7.435], [1.117, 8.715, 12.162], [0.684, 6.24, 7.623], [7.205, 1.399, 11.123], [0.181, 1.954, 5.401], [3.672, 9.9, 7.704], [0.496, 4.938, 9.997], [10.15, 7.222, 5.424], [4.517, 3.91, 9.334], [7.643, 7.976, 5.502], [10.337, 6.146, 8.987], [6.54, 6.491, 7.3], [8.519, 3.264, 5.132], [8.636, 8.272, 13.516], [3.675, 7.4, 14.191], [5.299, 6.483, 8.312], [2.772, 0.63, 7.103], [3.731, 9.078, 12.175], [2.354, 9.181, 11.263], [7.267, 3.893, 7.354], [9.726, 9.904, 8.573], [5.6, 6.725, 16.557], [4.418, 3.445, 7.804], [9.18, 8.419, 5.929], [9.658, 9.838, 5.253], [4.358, 3.107, 6.233], [4.987, 6.878, 5.221], [2.139, 1.494, 8.331], [2.365, 3.039, 13.237], [1.559, 10.446, 6.261], [8.637, 5.446, 13.845], [0.732, 6.16, 5.993], [6.57, 6.749, 5.712], [4.864, 10.374, 10.02], [3.713, 6.039, 5.884], [9.44, 8.628, 7.548], [3.912, 6.239, 7.488], [3.016, 3.959, 9.95], [4.191, 9.23, 9.116], [2.466, 4.314, 17.575], [8.556, 4.02, 8.309], [9.779, 0.637, 7.497], [2.847, 8.569, 9.846], [2.732, 3.897, 14.58], [2.232, 6.563, 5.491], [0.85, 2.353, 10.288], [5.305, 5.332, 9.444], [8.044, 7.001, 11.39], [5.502, 2.901, 10.164], [8.192, 0.081, 11.077], [7.074, 5.351, 5.061], [8.817, 5.601, 8.632], [8.23, 3.233, 9.667], [9.993, 3.36, 5.824], [5.941, 7.523, 12.869], [2.345, 0.349, 10.99], [3.708, 4.437, 5.536], [0.57, 10.157, 9.424], [3.584, 1.677, 6.144], [5.238, 9.758, 13.89], [7.146, 3.866, 5.73], [6.699, 6.259, 15.473], [5.21, 7.984, 8.913], [8.469, 10.109, 9.561], [4.622, 8.346, 13.365], [5.812, 2.971, 5.5], [0.042, 8.688, 15.565], [0.67, 6.731, 23.768], [7.674, 6.731, 23.761], [4.173, 0.112, 22.29], [5.922, 2.777, 23.391], [7.673, 0.114, 22.292], [5.923, 4.247, 21.998], [9.425, 6.776, 21.805], [9.422, 2.776, 23.397], [9.846, 8.382, 18.436], [3.992, 9.366, 17.772], [0.982, 2.766, 19.414], [0.731, 9.408, 17.309], [5.924, 6.775, 21.805], [9.423, 4.248, 22.007], [4.415, 4.367, 18.214], [8.308, 3.588, 15.96], [4.185, 0.398, 20.208], [8.005, 9.691, 18.337], [7.673, 5.362, 22.288], [7.669, 3.924, 23.818], [7.859, 9.018, 16.507], [0.673, 5.364, 22.293], [7.463, 4.155, 17.795], [6.201, 6.049, 17.979], [7.505, 8.167, 19.567], [9.377, 1.83, 16.459], [2.427, 1.378, 19.736], [2.283, 0.146, 18.126], [0.471, 3.074, 16.566], [2.419, 1.528, 21.808], [2.422, 9.5, 22.007], [9.728, 1.652, 19.754], [3.872, 2.383, 18.602], [3.677, 2.557, 12.439], [0.671, 0.114, 22.294], [5.924, 1.524, 21.808], [5.824, 6.943, 19.801], [2.419, 6.778, 21.81], [4.44, 5.372, 19.974], [4.173, 5.363, 22.289], [0.534, 6.549, 14.068], [4.174, 6.729, 23.763], [9.755, 0.446, 18.082], [9.422, 9.499, 22.002], [4.174, 3.922, 23.816], [5.907, 10.295, 18.23], [5.924, 9.496, 22.001], [5.843, 1.385, 19.538], [7.544, 1.335, 17.265], [9.155, 3.157, 18.498], [0.672, 1.482, 23.768], [0.302, 5.552, 19.882], [9.182, 6.763, 19.617], [2.422, 2.776, 23.394], [0.686, 0.333, 20.243], [7.671, 9.173, 23.818], [0.67, 9.174, 23.819], [8.849, 5.709, 17.862], [6.232, 3.295, 19.158], [0.457, 4.476, 18.144], [2.421, 8.027, 23.395], [4.173, 9.171, 23.817], [0.673, 3.924, 23.821], [1.505, 4.016, 12.178], [7.673, 1.482, 23.767], [0.494, 6.001, 16.756], [4.172, 1.48, 23.762], [2.423, 4.249, 22.004], [9.422, 1.527, 21.811], [5.923, 8.025, 23.391], [9.422, 8.025, 23.391], [10.376, 7.356, 9.995], [10.033, 6.435, 12.141], [2.392, 8.3, 17.01], [9.5, 0.332, 11.928], [4.976, 0.819, 12.059], [2.484, 2.069, 16.247], [5.754, 3.793, 16.644], [4.216, 5.89, 16.632], [4.437, 8.18, 19.257], [6.37, 0.248, 15.642], [0.74, 0.568, 16.001], [4.141, 0.51, 16.25], [9.099, 6.895, 15.618], [7.775, 0.639, 20.03], [1.593, 1.719, 13.816], [5.25, 8.297, 16.518], [6.852, 4.089, 14.304], [7.107, 3.876, 12.042], [7.621, 5.602, 20.197], [2.27, 6.218, 15.5], [6.085, 1.871, 13.991], [8.802, 0.86, 14.815], [7.135, 9.548, 11.783], [0.008, 10.256, 13.83]]}, "run_times": ["melt and quench of 2 cells with the learned potential PET-MAD, 64 runs (168 atoms): 2,776 to 5,001 s each on 4 vCPUs (AMD EPYC, Intel Xeon).", "r²SCAN relaxation, 127 runs (168 atoms): 162 to 802 s each on 16 vCPUs (AMD EPYC, Intel Xeon).", "HSE06 single point, 4 runs (168 atoms): 509 to 933 s each on 16 vCPUs (AMD EPYC, Intel Xeon)."]}